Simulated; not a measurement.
{"formula": "SrZn2N2", "space_group": "P-3m1", "property": "refractive index and optical absorption", "method": {"name": "r²SCAN by independent particles, moved to HSE06's gap, without excitons, local fields, phonons or spin–orbit coupling", "program": "dft", "known_error": "In our tests on 54 crystals with direct gaps over 1.2 eV, it missed the refractive index measured below the gap by 3% on average, while Abbe numbers were about a quarter too high, and absorption near the edge was often only half the measured."}, "notes": ["The onsets share the error of HSE06's gap. In our tests on 150 semiconductors to which it gave 1 to 4 eV, HSE06 missed the measured gap by 0.3 eV on average, and was up to about 1 eV too narrow in ionic ones."], "caution": "The crystal's structure or ground state is in some doubt; see the notes after the results.", "values": {"refractive_index_at_long_wavelengths": 2.55, "electronic_permittivity": 6.49, "refractive_index_at_589_nm": 2.77, "refractive_index_at_589_nm_by_polarisation": {"across c": 2.74, "along c": 2.82}, "birefringence_at_long_wavelengths": 0.016, "birefringence_at_589_nm": 0.081, "abbe_number": null, "onset_of_direct_absorption_at_1_per_μm_eV": 1.68, "onset_above_band_gap_eV": 0.03, "onset_of_direct_absorption_at_10_per_μm_eV": 3.02, "direct_absorption_at_589_nm_per_μm": 5.3, "efficiency_of_an_ideal_solar_cell_0.5_μm_thick_by_direct_absorption_percent": 28.2}, "structure": {"cell": {"a": 3.528, "c": 6.224}, "sites": [["Sr", "1a", 0, 0, 0], ["Zn", "2d", "1/3", "2/3", 0.3714], ["N", "2d", "1/3", "2/3", 0.7232]], "relaxed_in": "r²SCAN", "starting_structure": "a calculated one from the Materials Project"}, "ground_state": {"method": "r²SCAN", "program": "dft", "energy_above_hull_meV_per_atom": 0, "magnetic_order": "none"}, "notes_on_the_results": {"notes": ["Every transition is moved up by 0.71 eV, which makes the least direct gap 1.66 eV, as in HSE06. That is also its band gap.", "The transition across r²SCAN's least direct gap, at Γ, is allowed: its Kane energy 2|p|²/m is 4.44 eV, as a mean over polarisations (6.7 across c and 0.00 along c). That is summed over the 2 transitions within about 0.03 eV of the lowest. Another strong transition lies only 0.15 eV higher, and isn't counted.", "Some polarisation reaches 1 per μm at 1.67 eV, and at 1.82 eV all of them do, a spread of 0.15 eV. By axis, it is first reached at 1.67 eV across c and 1.82 eV along c.", "Up to 9 eV, the mean ε₂, smoothed, has a peak of 8.4 at 5.3 eV.", "Light of 589 nm lies above the direct gap, so the index there is the real part of a complex one, which we haven't tested and which can change fast with the wavelength. The mean index doesn't rise from 656 nm to 486, where it is 2.81 and 2.73, so it has no Abbe number.", "Sunlight (AM1.5G) offers 23.9 mA/cm² above the band gap of 1.66 eV, of which a film 500 nm thick on a mirror, with no reflection at its front, absorbs 22.6. With only the radiative loss of a perfect absorber with that gap, a film's efficiency would be 28.2%.", "The remaining notes are on the crystal's structure and ground state.", "Learned potentials relaxed some other structures of this formula and put them higher, and DFT didn't calculate them, so one may still be lower.", "At its size, the gap in r²SCAN is typically 20 to 40% too narrow, by our tests, and can be under half the real one."]}, "run_times": {"this_property": ["HSE06 single point with band energies (5 atoms, 243 k-points, bands at 1 k-point): 9 s on 16 vCPUs (AMD EPYC).", "r²SCAN single point with independent-particle optics, 2 runs (5 atoms, 576 k-points): 6 s (1 k-point for the optics, 13 empty bands) and 86 s (21 empty bands) on 4 vCPUs (AMD EPYC).", "Together these used 8.5 vCPU-minutes."]}}